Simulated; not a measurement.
{"formula": "Sr2CaSnSe4", "space_group": "P2/m", "property": "Seebeck coefficient against doping and temperature", "of": {"carriers": "holes"}, "method": {"name": "Boltzmann equation at a constant relaxation time, on r²SCAN's bands with spin–orbit coupling and without rVV10", "program": "The DFT code and BoltzTraP2 26.3.1", "known_error": "In our only tests with gaps over 1 eV in r²SCAN, on three oxides and TiCoSb, whose gaps reach 2.2 eV, it fell short of all 14 measured coefficients, typically by a third."}, "notes": ["BoltzTraP2 interpolated the bands from 589 k-points that symmetry leaves distinct, and misses further points near the edges by about 2 meV.", "Each mass is that of one parabolic band with as many holes and the same conductivity or Seebeck coefficient.", "The values without an axis are for grains of all orientations side by side. In so low a symmetry the axes are the conductivity's principal ones, which are found anew at each doping and temperature.", "While one sign of carrier conducts, the coefficient depends on how the relaxation time changes with energy, and not on its length. The second set of values has scattering in proportion to the density of states, which in doped crystals missed measurements by more, nearly always falling short, and sometimes had the wrong sign.", "Doping only moves the Fermi level in the static crystal's bands, which is crude at 10²¹ per cm³. Phonon drag and polarons are left out, and whether the crystal can be so doped or so heated isn't calculated.", "The remaining notes are on the crystal's structure and ground state.", "The gap in r²SCAN+rVV10 is typically 20 to 30% too narrow, by our tests."], "caution": "Some of these results are doubtful; see the notes after them.", "values": {"net_doping_per_cm3": [1e+18, 1e+19, 1e+20, 1e+21], "seebeck_coefficient_microvolt_per_K": {"300 K": [472, 281, 137, 70], "600 K": [625, 429, 249, 117], "900 K": [706, 509, 316, 147]}, "seebeck_coefficient_with_scattering_by_density_of_states_microvolt_per_K": {"300 K": [386, 196, 44, -17], "600 K": [505, 309, 128, 21], "900 K": [592, 395, 206, 75]}, "seebeck_coefficient_by_axis_microvolt_per_K": {"best conducting": {"300 K": [470, 279, 133, 47], "600 K": [611, 414, 232, 95], "900 K": [687, 489, 297, 129]}, "second": {"300 K": [476, 285, 144, 85], "600 K": [639, 443, 263, 126], "900 K": [718, 520, 327, 152]}, "third": {"300 K": [469, 279, 138, 103], "600 K": [646, 450, 274, 153], "900 K": [740, 542, 350, 179]}}, "conductivity_over_relaxation_time_1e18_per_ohm_m_s": {"300 K": [0.038, 0.37, 3.1, 19], "600 K": [0.026, 0.26, 2.4, 16], "900 K": [0.019, 0.19, 1.8, 14]}, "conductivity_over_relaxation_time_by_axis_1e18_per_ohm_m_s": {"best conducting": {"300 K": [0.065, 0.63, 5.3, 28], "600 K": [0.042, 0.41, 3.8, 22], "900 K": [0.028, 0.27, 2.6, 18]}, "second": {"300 K": [0.033, 0.33, 2.8, 21], "600 K": [0.025, 0.25, 2.3, 18], "900 K": [0.019, 0.19, 1.8, 15]}, "third": {"300 K": [0.016, 0.15, 1.3, 9.2], "600 K": [0.012, 0.11, 1.1, 8.9], "900 K": [0.0094, 0.094, 0.92, 8.2]}}, "fermi_level_below_the_valence_band_top_eV": {"300 K": [-0.07, -0.01, 0.08, 0.22], "600 K": [-0.23, -0.11, 0.02, 0.19], "900 K": [-0.43, -0.25, -0.06, 0.15]}, "conductivity_mass_in_electron_masses": {"300 K": [0.74, 0.76, 0.9, 1.5], "600 K": [1.1, 1.1, 1.2, 1.7], "900 K": [1.5, 1.5, 1.6, 2.0]}, "seebeck_mass_in_electron_masses": {"300 K": [0.85, 0.87, 1.2, 2.4], "600 K": [1.4, 1.4, 1.6, 2.2], "900 K": [1.7, 1.7, 1.8, 2.0]}, "highest_power_factor_over_relaxation_time_1e10_W_per_m_K2_s": {"300 K": 9.3, "600 K": 23, "900 K": 31}, "doping_at_that_power_factor_per_cm3": {"300 K": 1e+21, "600 K": 8e+20, "900 K": 8e+20}, "seebeck_coefficient_at_that_power_factor_microvolt_per_K": {"300 K": 70, "600 K": 130, "900 K": 166}, "with_a_coefficient_of_at_least_100_microvolt_per_K": {"highest_power_factor_over_relaxation_time_1e10_W_per_m_K2_s": {"300 K": 7.2}, "doping_at_that_power_factor_per_cm3": {"300 K": 3e+20}, "seebeck_coefficient_at_that_power_factor_microvolt_per_K": {"300 K": 101}}, "gap_of_these_bands_eV": 2.01}, "structure": {"cell": {"a": 7.47, "b": 4.32, "c": 7.512, "beta": 109.41}, "sites": [["Sr", "1a", 0, 0, 0], ["Sr", "1f", 0, 0.5, 0.5], ["Ca", "1e", 0.5, 0.5, 0], ["Sn", "1g", 0.5, 0, 0.5], ["Se", "2m", 0.2611, 0, 0.7567], ["Se", "2n", 0.2586, 0.5, 0.2489]], "relaxed_in": "r²SCAN+rVV10", "starting_structure": "a calculated one from the Alexandria database"}, "ground_state": {"method": "r²SCAN+rVV10", "program": "dft", "energy_above_hull_meV_per_atom": 43, "magnetic_order": "none"}, "notes_on_the_results": {"notes": ["The bands have a gap of 2.01 eV, against a gap of 2.04 eV without spin–orbit coupling.", "Within 0.3 eV of their top, the valence bands have maxima at the zone-boundary point k = (0, 0, 0.5) (one valley), at the zone-boundary point k = (0.5, 0, 0) (one valley, 0.10 eV lower) and at the zone-boundary point k = (0.5, 0.5, 0) (one valley, 0.28 eV lower). Here k is in the reciprocal axes of the conventional cell. Valleys with a barrier of under 15 meV between them count as one.", "The highest power factor is sought among the dopings of 10¹⁷ to 10²¹ per cm³ that give the coefficient the carriers' own sign, and leave the Fermi level within 0.5 eV of the gap. At 300 K it is still rising at one of those limits. At 300 K its coefficient is under 100 μV/K in size, so the carriers' own conduction of heat would leave a poor thermoelectric."]}, "run_times": {"this_property": ["r²SCAN single point, 2 runs (8 atoms): 11 s (48 k-points) and 26 s (168 k-points) on 4 vCPUs (AMD EPYC).", "r²SCAN single point with band energies, 3 runs (8 atoms, 48 k-points): from 13 s (bands at 10 k-points) to 34 s (bands at 109 k-points) on 4 vCPUs (AMD EPYC), summing to 65 s.", "r²SCAN+SOC single point with band energies, 4 runs (8 atoms, 48 k-points): from 15 s (bands at 15 k-points) to 73 s (bands at 299 k-points) on 16 vCPUs (Intel Xeon), summing to 3.0 min.", "BoltzTraP2, band interpolation and Boltzmann transport (8 atoms, 7 bands, 589 irreducible k-points): 22 s on 4 vCPUs (AMD EPYC).", "BoltzTraP2, band interpolation and search for valleys (8 atoms, 7 bands, 589 irreducible k-points): 21 s on 4 vCPUs (AMD EPYC).", "Together these used 57 vCPU-minutes."]}}